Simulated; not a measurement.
{"formula": "Sc2NiPdC", "space_group": "P4/mmm", "property": "orbital make-up of the electronic states", "method": {"name": "r²SCAN, with Löwdin's projections of the states", "program": "our DFT code", "known_error": "In our tests on 61 crystals, our DFT code and VASP agreed within 0.05 eV on a centre and 1 point on a share nine times in ten, but another choice of orbitals often changes a share by 10 to 60% of itself, and typically moves a centre by 0.1 eV, or by 0.3 for an early metal's d and 0.7 for a metal's p."}, "notes": ["Our DFT code projects the states on free atoms' orbitals, made orthogonal by Löwdin's method, and our own script averages over energy, so counts and shares are approximate.", "A shell's centre is the mean energy of the middle 80% of its filled states, over all its element's atoms, and its marks are the means around their 10% and 90% points. Its count includes its share of the bonds, so a formally empty shell has one too.", "Energies are from the Fermi level, and states are counted down to −12 eV, or −17 for Sc 3d and C 2p. A shell may have gaps between its marks, so its centre is a mean and needn't be a level. Weight in a distant band can pull a mark far out, and the centre too.", "Densities of states are of both spins, and are converged to about 5%, except beside narrow peaks and in dips. Those at the Fermi level are averaged over about 0.1 eV, so beside a steep edge they take in its tail.", "The rest of the states lies in shells that aren't named, such as most elements' outer s, or in no orbital, as between the atoms. Most metals' empty p shells aren't projected on, so their neighbours' counts and shares take in part of that weight.", "The d shell of Sc is wide enough to take in part of the neighbours' states, so its weight in the filled states and at the Fermi level can be too high."], "values": {"filled_shells": {"Sc 3d": {"electrons_per_atom": 1.8, "centre_eV": -2.48, "lower_mark_eV": -6.0, "upper_mark_eV": -0.4}, "Ni 3d": {"electrons_per_atom": 8.6, "centre_eV": -2.52, "lower_mark_eV": -4.6, "upper_mark_eV": -1.0}, "Pd 4d": {"electrons_per_atom": 9.4, "centre_eV": -3.17, "lower_mark_eV": -3.9, "upper_mark_eV": -1.9}, "C 2p": {"electrons_per_atom": 3.6, "centre_eV": -3.71, "lower_mark_eV": -5.7, "upper_mark_eV": -1.0}}, "states_at_the_fermi_level_per_eV_per_atom": 0.43, "mean_states_per_eV_per_atom_in_ranges_from_the_fermi_level": {"−1.5 to 0 eV": 0.58, "−0.3 to 0 eV": 0.51, "0 to 0.3 eV": 0.47, "0 to 1.5 eV": 0.68}, "shares_at_the_fermi_level_percent": {"Sc 3d": 43, "Ni 3d": 27, "C 2p": 12, "Pd 4d": 5, "the rest": 14}, "states_at_the_fermi_level_per_eV_per_atom_of_its_element": {"Sc 3d": 0.46, "Ni 3d": 0.57, "Pd 4d": 0.1, "C 2p": 0.25}}, "structure": {"cell": {"a": 4.561, "c": 3.596}, "sites": [["Sc", "2e", 0, 0.5, 0.5], ["Ni", "1a", 0, 0, 0], ["Pd", "1c", 0.5, 0.5, 0], ["C", "1b", 0, 0, 0.5]], "relaxed_in": "r²SCAN", "starting_structure": "a calculated one from the Alexandria database"}, "ground_state": {"method": "r²SCAN", "program": "our DFT code", "energy_above_hull_meV_per_atom": 48, "magnetic_order": "none"}, "notes_on_the_results": {"notes": ["Within 1.5 eV of the Fermi level the density of states, per eV and atom and averaged over about 0.1 eV, is highest (0.88) at +1.05 eV. Within 1.5 eV of the Fermi level it is lowest (0.40) at +0.05 eV."]}, "run_times": {"this_property": ["Our DFT code, r²SCAN single point with density of states (5 atoms, 640 k-points, 4,050-point k-mesh for the density of states): 24 s on 4 vCPUs (AMD EPYC)."]}}